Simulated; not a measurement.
{"formula": "Na2Tl3InI6", "space_group": "C2/m", "property": "Bader charges", "method": {"name": "r²SCAN+rVV10, with Bader's analysis of the density", "program": "our DFT code", "known_error": "In our tests on over 100 crystals, our DFT code's and VASP's mean charges of an element differed by 0.01 e in the median, and by about 0.3 e at most, in perchlorates, where our DFT code's match a calculation with all the electrons."}, "notes": ["Sites are numbered by element in the order of the structure's list, and are given only where an element's atoms differ by 0.05 e or more.", "A Bader charge is not an oxidation state: in a salt it's usually smaller, and in an alloy it also counts how the atoms share the space.", "Our own script averages the atoms' charges, and gives any maximum of the density on a bond between two like atoms of a non-metal or metalloid to those atoms.", "The values leave out spin–orbit coupling.", "The remaining notes are on the crystal's structure and ground state.", "Without spin–orbit coupling, the gap in r²SCAN+rVV10 of a halide of Tl or Pb is typically about 10% too narrow.", "With spin–orbit coupling a gap in r²SCAN+rVV10 is usually too narrow, so it needn't be nearer the real one than the gap without."], "structure": {"cell": {"a": 20.875, "b": 4.738, "c": 9.673, "beta": 103.78}, "sites": [["Na", "4i", 0.3295, 0, 0.1619], ["Tl", "2a", 0, 0, 0], ["Tl", "4i", 0.3372, 0, 0.6684], ["In", "2c", 0, 0, 0.5], ["I", "4i", 0.1698, 0, 0.6044], ["I", "4i", 0.1721, 0, 0.071], ["I", "4i", 0.4878, 0, 0.246]], "relaxed_in": "r²SCAN+rVV10", "starting_structure": "a calculated one from the Alexandria database"}, "values": {"mean_charges_e": {"Na": 0.87, "Tl": 0.59, "In": 0.62, "I": -0.69}, "charges_of_unlike_sites_e": {"I1": -0.69, "I2": -0.73, "I3": -0.64}, "mean_basin_volumes_Å3": {"Na": 10.6, "Tl": 33.6, "In": 31.1, "I": 51.9}}, "ground_state": {"method": "r²SCAN+rVV10", "program": "our DFT code", "energy_above_hull_meV_per_atom": 29, "magnetic_order": "none"}, "run_times": {"this_property": ["Our DFT code, r²SCAN+rVV10 single point with Bader charges (12 atoms, 96 k-points): 21 s on 16 vCPUs (Intel Xeon)."]}}